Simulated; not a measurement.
{"formula": "Cu3SnSe3S", "space_group": "Cm", "property": "optical response and colour of a metal", "method": {"name": "r²SCAN", "program": "dft", "known_error": "In our tests on 21 metals, its reflectance near 633 nm missed the measured one by 4 percentage points in the median, but by 19 to 28 in copper, TiN and AuAl₂, and in an earlier test by 38 in VN."}, "notes": ["The spectrum is that of independent particles, without local fields or spin–orbit coupling. The free electrons' damping isn't calculated, but taken as 0.1 eV. The transitions between bands are smeared by 0.1 eV, and their lifetimes, which would smooth peaks and dips, are left out.", "A reflectance is a flat surface's at normal incidence, and the colour is that of its mirror reflection in daylight. They and ε are means over polarisations. The film is free-standing and has that mean ε, and the sunlight is AM1.5G. The sphere is far smaller than the wavelength, and a value for a range is a mean over photon energy. The dip is the lowest clear local minimum from 390 to 750 nm, and its place is only rough.", "r²SCAN puts the filled d bands of Cu too high, so any transitions from them begin too low, in a true metal by some tenths of an eV.", "The lowest plasmon is taken as the first energy at which ε₁ rises through zero with an ε₂ under 2, or under 5 if that zero is sharp. The strongest peak of energy loss can lie far higher. Over 8 eV ε₁ often grazes zero, so the plasmon can be many eV wide, and another zero could have counted. Its energy hasn't been tested against measurement."], "structure": {"cell": {"a": 7.819, "b": 7.861, "c": 6.824, "beta": 124.84}, "sites": [["Cu", "2a", 0, 0, 0], ["Cu", "4b", 0.0239, 0.2626, 0.5226], ["Sn", "2a", 0.5204, 0, 0.009], ["Se", "2a", 0.1187, 0, 0.7437], ["Se", "4b", 0.1497, 0.2336, 0.276], ["S", "2a", 0.648, 0, 0.7507]], "relaxed_in": "r²SCAN", "starting_structure": "a calculated one from the Open Quantum Materials Database"}, "values": {"unscreened_plasma_energy_of_free_electrons_eV": 2.92, "polarisation_of_plasmon_and_onset": "none, as they are those of the mean ε", "lowest_plasmon_eV": 16.69, "interband_onset_eV": null, "reflectance_percent": {"450 nm": 22, "550 nm": 22, "633 nm": 23, "650 nm": 23}, "permittivity_at_633_nm": {"ε1": 4.3, "ε2": 4.7}, "dip_in_reflectance": {"wavelength_nm": 390, "reflectance_percent": 19}, "interband_ε2": {"0.5 eV": 17, "0.75 eV": 8.7, "1 eV": 3.5, "1.25 eV": 2.1, "1.5 eV": 3.8, "2 eV": 4.5, "3 eV": 4.1, "5 eV": 8.3}, "colour_CIELAB": {"L*": 54, "a*": 2, "b*": -1, "C*": 2}, "sunlight_absorbed_by_an_opaque_piece_percent": 69, "daylight_through_a_10_nm_film_percent": 63, "width_of_hyperbolic_range_eV": 0.0, "absorption_of_a_small_sphere_in_water_um2_per_um3": {"400 to 700 nm": 12, "700 to 1350 nm": 13}, "mean_interband_ε2_from_800_to_2500_nm": 6.5}, "ground_state": {"method": "r²SCAN", "program": "dft", "energy_above_hull_meV_per_atom": 2, "magnetic_order": "none"}, "notes_on_the_results": {"notes": ["The mean ε₁ first rises through zero at 1.18 eV, but with an ε₂ of 2.8 that is too damped to count as a plasmon. With such a loss a zero counts only if its width is under a fifth of its energy, and this one's width is 0.28 eV, which depends on the assumed damping. The lowest zero that is sharp, or has little loss, is the plasmon at 16.69 eV.", "Up to 8 eV, the mean ε₂ of the transitions between bands has local peaks of 19 at 0.6 eV, 5.4 at 1.7 eV, 8.4 at 4.9 eV and 9.1 at 7.1 eV. It is already over 1 at 0.3 eV, the lowest energy that is looked at, so no onset is given. A clear window, in which it stays under 1 just above the plasmon, is looked for only where the plasmon lies under 5 eV.", "At 633 nm, depending on the polarisation, the reflectance runs from 22 to 25%, a contrast of 4 points by the unrounded values.", "Between 0.5 and 5 eV, a small sphere of it in water absorbs with its most prominent peak at 1.06 eV, where its cross-section for each volume is 28 μm² per μm³ and ε is −2.2 + 3.3i for the polarisation that absorbs most. By 5 eV that cross-section has risen further, to 37. The sphere's plasmon needs ε₁ near −3.5 and a small ε₂.", "From 7.18 eV to 7.36 eV, ε₁ is negative for one polarisation and positive for another, and that is the widest of several such stretches. But to count as hyperbolic it has to be larger in size than ε₂ in both, and no such range is 0.05 eV wide. Within that stretch it comes nearest at 7.27 eV, where ε is −0.70 + 9.4i at 57° from c and 0.53 + 8.1i at 23° from a."]}, "run_times": {"this_property": ["r²SCAN single point with independent-particle optics (8 atoms, 392 k-points, 113 bands, k·p interpolation between the k-points): 2.9 min on 4 vCPUs (AMD EPYC)."]}}